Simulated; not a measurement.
{"formula": "LaIr3", "space_group": "R-3m", "property": "relaxed structure and ground state", "method": {"name": "r²SCAN", "program": "VASP 6.6.1", "in_general": "The crystal is relaxed with density functional theory in VASP, a plane-wave PAW code, using r²SCAN, a meta-GGA functional, with spin. DFT starts from a learned potential's guess (PET-MAD or PET-OMat) where that lies near the starting structure, and from the starting structure too where the guess goes far. A few collinear magnetic orders are tried wherever a moment survives, and the relaxation keeps the starting symmetry unless such an order lowers it. All this is at 0 K, for perfectly ordered crystals, without zero-point energy, spin–orbit coupling, a Hubbard U or long-range dispersion forces. VASP gives the energies, forces and stresses, and our own optimiser moves the atoms and the cell, with the stress corrected for the finite cutoff."}, "values": {"volume_Å3_per_atom": 18.52, "density_g_per_cm3": 16.04, "formation_energy_eV_per_atom": -0.586, "cohesive_energy_eV_per_atom": 6.89, "band_gap_eV": 0.0, "magnetic_order": "none"}, "structure": {"cell": {"a": 5.384, "c": 26.566}, "sites": [["La", "3a", 0, 0, 0], ["La", "6c", 0, 0, 0.1395], ["Ir", "3b", 0, 0, 0.5], ["Ir", "6c", 0, 0, 0.3314], ["Ir", "18h", 0.1642, 0.8358, 0.4133]], "relaxed_in": "r²SCAN", "starting_structure": "a calculated one from the Materials Project", "before_relaxation": {"space_group": "R-3m", "cell": {"a": 5.393, "c": 26.583}, "sites": [["La", "3a", 0, 0, 0], ["La", "6c", 0, 0, 0.1396], ["Ir", "3b", 0, 0, 0.5], ["Ir", "6c", 0, 0, 0.3313], ["Ir", "18h", 0.1641, 0.8359, 0.4134]]}}, "notes_on_the_results": {"notes": ["Relaxed LaIr₃: space group R-3m, 12 atoms in the primitive cell, 18.52 Å³ per atom, 16.04 g/cm³", "Neighbours: La1 has 18 Ir (6 at 3.11 and 12 at 3.43 Å) and 2 La at 3.71 Å. La2 has 12 Ir (6 at 3.12, 3 at 3.19 and 3 at 3.41 Å) and 4 La (3 at 3.43 and 1 at 3.71 Å). Ir1 has 6 Ir at 2.77 Å and 6 La at 3.19 Å [icosahedron]. Ir2 has 9 Ir (3 at 2.61, 3 at 2.66 and 3 at 3.11 Å) and 3 La at 3.11 Å. Ir3 has 7 Ir at 2.61 to 2.77 Å and 5 La (2 at 3.12, 1 at 3.41 and 2 at 3.43 Å) [icosahedron].", "Formation energy: −0.586 eV per atom, from double hcp La (space group P6_3/mmc) and fcc Ir (space group Fm-3m).", "Cohesive energy: 6.89 eV per atom, from free atoms. The elements' own are La 3.93, Ir 7.09. These all leave out spin–orbit coupling, which usually lowers a free atom's energy more than a bound one's, and so would probably lower the crystal's cohesive energy by up to about 0.57 eV per atom.", "Magnetism: no moments. No lower state came from starting with parallel spins.", "Band gap (r²SCAN): none, so it is a metal. The density of states at the Fermi level, averaged over about 0.1 eV, is 0.83 per eV per atom."]}, "run_times": {"this_calculation": ["VASP, r²SCAN single point, 3 runs (12 atoms, light settings): from 4.8 min (25 k-points, spin-polarised) to 15 min (108 k-points) on 4 vCPUs (Intel Xeon), summing to 30 min.", "VASP, r²SCAN single point (12 atoms, 242 k-points): 8.8 min on 16 vCPUs (AMD EPYC).", "The learned potential PET-OMat, finite-difference Hessian to precondition DFT's relaxation, 2 runs (12 atoms): 9 to 10 s each on 4 vCPUs (Intel Xeon).", "VASP, r²SCAN relaxation, 2 runs (12 atoms): 5.1 min (108 k-points, 3 steps) and 18 min (242 k-points, 2 steps) on 16 vCPUs.", "VASP, r²SCAN single point with band energies (12 atoms, 242 k-points, bands at 68 k-points): 22 min on 16 vCPUs (AMD EPYC).", "Together these used 16 vCPU-hours."]}}